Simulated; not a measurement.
{"material": "amorphous Sb₂₂Ge₂₁As₁₉Se₃₈", "nominal_atomic_percent": {"As": 19.0, "Ge": 21.0, "Sb": 22.0, "Se": 38.0}, "how_its_cells_were_made": "A learned potential (a NEP) cooled 6 melts of about 100 atoms (starting temperature 1200 K) at 0.7 K/ps, under 0.3 GPa, and another, PET-MAD, annealed them. VASP, in r²SCAN+rVV10 without spin, then relaxed each glass's atoms and volume at 0 K. The melts were cooled under a load, which was chosen to bring six trial glasses near their measured densities. So fast a quench leaves more disorder than a real glass has, and the composition may really crystallise or unmix.", "cell": "Number 6 of 6. One cell's values scatter about the glass's.", "atoms_in_the_cell": {"As": 19, "Ge": 21, "Sb": 23, "Se": 39}, "structure": {"method": "A learned potential's quench, last relaxed in r²SCAN+rVV10 by our DFT code.", "cubic_cell_side_angstrom": 14.274, "positions_angstrom": {"As": [[12.74, 11.22, 12.36], [5.1, 2.38, 11.1], [5.16, 0.67, 3.39], [7.24, 11.57, 2.33], [0.82, 2.36, 7.24], [13.22, 9.59, 10.56], [0.16, 10.86, 8.69], [8.35, 12.89, 4.07], [3.36, 2.17, 0.48], [0.67, 8.07, 11.48], [3.58, 12.28, 0.59], [1.09, 12.89, 9.73], [2.61, 9.56, 11.1], [0.58, 11.67, 13.66], [5.53, 4.71, 4.0], [2.51, 0.73, 13.01], [10.27, 0.56, 6.31], [4.1, 13.09, 12.55], [3.42, 7.72, 5.41]], "Ge": [[0.29, 14.1, 13.71], [7.74, 2.45, 14.21], [5.71, 13.33, 1.54], [3.69, 3.67, 5.22], [0.33, 3.36, 5.1], [2.46, 4.37, 13.93], [2.08, 11.88, 11.75], [8.87, 8.56, 6.92], [5.36, 3.02, 13.52], [8.41, 3.12, 7.96], [2.49, 5.62, 6.2], [13.2, 6.25, 14.23], [14.17, 11.11, 5.25], [10.16, 4.44, 9.15], [10.13, 11.2, 4.14], [10.07, 4.25, 1.61], [5.3, 12.46, 6.65], [13.18, 13.08, 10.83], [11.52, 8.61, 2.33], [6.43, 10.66, 9.8], [9.18, 10.98, 0.47]], "Sb": [[0.65, 7.32, 8.85], [9.76, 0.13, 2.32], [3.65, 1.46, 6.7], [5.96, 6.79, 5.69], [0.89, 9.09, 2.58], [2.7, 0.05, 4.36], [8.14, 2.53, 2.68], [2.46, 2.18, 10.75], [12.0, 0.18, 4.31], [5.26, 10.32, 3.75], [5.41, 4.9, 10.19], [2.49, 9.56, 8.43], [11.51, 6.43, 6.27], [4.89, 8.7, 12.27], [12.25, 1.04, 8.12], [8.28, 7.3, 13.18], [6.37, 0.48, 5.75], [13.48, 2.96, 1.47], [4.0, 6.69, 2.94], [9.66, 13.86, 12.81], [9.63, 11.36, 11.63], [9.19, 6.85, 9.73], [8.53, 1.78, 11.28]], "Se": [[0.68, 11.61, 2.9], [3.92, 9.91, 0.55], [13.04, 0.78, 12.15], [6.18, 4.19, 7.74], [10.83, 2.99, 10.91], [14.02, 0.39, 1.65], [6.97, 14.26, 13.94], [0.33, 5.74, 5.22], [6.38, 7.92, 3.23], [9.48, 2.8, 5.84], [11.48, 13.08, 9.21], [6.21, 10.93, 12.2], [0.01, 0.15, 6.7], [1.25, 5.94, 0.93], [9.54, 8.93, 4.5], [11.17, 8.3, 8.08], [2.09, 3.06, 3.48], [8.95, 6.07, 6.28], [4.9, 12.34, 9.04], [3.16, 12.06, 5.67], [7.72, 4.99, 11.28], [1.28, 4.17, 11.88], [10.54, 7.17, 11.95], [11.84, 5.81, 2.17], [8.15, 5.32, 0.61], [13.44, 8.84, 4.53], [11.26, 2.72, 0.16], [5.73, 8.4, 9.62], [8.09, 0.92, 8.77], [9.22, 8.58, 0.98], [11.72, 11.94, 5.73], [8.61, 11.17, 9.14], [4.63, 5.36, 13.75], [6.5, 10.48, 6.05], [12.19, 4.54, 7.92], [2.35, 5.35, 8.57], [12.49, 2.93, 3.97], [11.21, 11.31, 1.96], [13.43, 8.7, 0.51]]}}, "density": {"method": "The volume that VASP's r²SCAN+rVV10 gave after the learned potential's quench.", "known_error": "It was about 4% under the measured density in 32 chalcogenide glasses and films.", "g_per_cm3": 5.04}, "thermal_conductivity": {"method": "Calculated by the harmonic theory of Allen and Feldman, in r²SCAN+rVV10 without spin, by our plane-wave PAW DFT code. That relaxed the cell's atoms again at its volume, to 0.003 eV/Å, and found its force constants by perturbation theory, at 300 eV and Γ. They were interpolated to 4×4×4 wavevectors. The long-ranged forces of the Born charges are left out in this cell, and the levels there are smeared by 0.05 eV. A mode's diffusivity sums its couplings to the others by the heat flux, and we gave that sum's delta function a Gaussian's standard deviation of 0.39 meV, which is four spacings of the lower half of the modes. The modes have Bose–Einstein statistics, and the structure is frozen at every temperature. Anharmonicity, the long free paths of sound waves, any electrons' heat and a film's interfaces are left out.", "known_error": "It usually reads low, and it failed its check on changes. For about 35 chalcogenide glasses and films at room temperature, it gave a median of about 0.75 of the measured value, and 0.6 to 1.15 for eight in ten. Most bulk selenides read about 0.7, as did Ge₂Sb₂Te₅, the best-measured film, while one laboratory's films and two Te-rich glasses mostly read high. It followed the changes among bulk Ge–Ga–Se glasses, but among like tellurides it did worse than assuming none. Other temperatures are unchecked, and many such glasses soften or crystallise below 600 K.", "at_300_k_w_per_m_k": 0.151, "along_x_y_and_z_at_300_k_w_per_m_k": [0.149, 0.161, 0.143], "by_temperature_w_per_m_k": {"100 K": 0.138, "150 K": 0.146, "200 K": 0.149, "250 K": 0.15, "300 K": 0.151, "400 K": 0.152, "500 K": 0.152, "600 K": 0.153}, "notes_on_the_results": {"cautions": ["Its response to a field was very uneven, or off by over 10% by the program's estimate, so it was run again without the field."]}}, "run_times": ["r²SCAN+rVV10 relaxation, perturbation theory with a field and Allen–Feldman sums in our DFT code (102 atoms): 1,180 s on 16 vCPUs (AMD EPYC).", "r²SCAN+rVV10 relaxation, perturbation theory and Allen–Feldman sums in our DFT code (102 atoms): 996 s on 16 vCPUs (AMD EPYC)."]}